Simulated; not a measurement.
{"material": "amorphous SiO₂/largely crystalline HfO₂ with an oxide layer of 75% Ta and 25% Ga", "family": "dipole layers between amorphous silica and largely crystalline hafnia", "design": {"dopant": "Ga", "codopant": "Ta", "share": 75}, "added_cations_1e14_per_cm2": {"Ga": 1.81, "Ta": 5.44}, "method": "Learned potentials made this structure. NEP89 quenched the two films, and PET-MAD relaxed them, and then, with every mass set to 25 u, melted the middle of the stack at 5000 K, held it at 3200 K for 4.5 ps, cooled it to 1400 K in 9 ps and then to 100 K, and relaxed it. r²SCAN at 500 eV (PAW, Γ point, dipole correction) then relaxed it for up to 12 steps, towards 0.12 eV/Å. Atoms tagged 0 stayed where the potentials put them, and those tagged 2 moved as one body. The undoped stacks' and crystalline oxides' values were calculated beforehand in the DFT code, with the same PAW files. A threshold shift is the vacuum step of a blank, which is the same stack with a layer of HfO₂, less this stack's.", "check_against_measurements": "This method missed its check: for six elements, differences between mean shifts were 0.32 V off, where 0.25 was allowed and predicting no change gives 0.44. That supports a large change's direction, and not its size. The other quantities are unchecked. No measured shift was compared for Ga.", "limits": "There is no silicon channel, gate metal or fixed charge, and the layer was put at the interface by hand. The potentials have no explicit long-range electrostatics. PET-MAD's energies favour large dipoles more than r²SCAN's do, so it probably exaggerates differences between layers. The slab's free faces can set its gap. The melt's height is fixed by an assumed volume for each oxide, which the added thickness mostly repeats.", "note": "This is one small glass. Its step scatters from glass to glass by 0.6 to 1.2 V, depending on the layer, so only the mean of many is a prediction. A state's shares are as the DFT code divides it among the atoms, and another division would give other shares.", "zero_of_the_shifts": "The blank only adds HfO₂ to HfO₂, which should shift nothing, yet its vacuum step lies 0.26 ± 0.05 V from that of the stack with no layer, for an unknown cause. So the zero of these shifts is unsure by about that much, and those from the blank were mostly more negative than the measured ones. This layer's mean shift is negative from the blank and positive from the stack with no layer, so the calculation doesn't show which way it moves a threshold.", "threshold_shift_of_all_cells_V": {"mean": -0.124, "standard_error": 0.075, "cells": 127, "mean_from_the_stack_with_no_layer": 0.145}, "r2SCAN": {"vacuum_step_hafnia_less_silica_eV": -0.845, "slab_gap_eV": 3.688, "highest_filled_state_shares": {"Si": 0.0, "O": 0.95, "Hf": 0.05, "Ga": 0.0, "Ta": 0.0}, "lowest_empty_state_shares": {"Si": 0.0, "O": 0.36, "Hf": 0.14, "Ga": 0.01, "Ta": 0.48}, "threshold_shift_V": -0.56, "largest_force_left_eV_per_angstrom": 0.115, "dopants": {"Ga": {"effective_coordination_number": 3.86, "oxygen_bond_angstrom": 1.824, "share_of_its_oxygens_on_Si": 0.29, "share_of_its_oxygens_on_Hf": 0.43}, "Ta": {"effective_coordination_number": 5.28, "oxygen_bond_angstrom": 1.961, "share_of_its_oxygens_on_Si": 0.07, "share_of_its_oxygens_on_Hf": 0.79}}, "Si_O_Si_bridges": 45, "oxygens_on_one_Si": 6, "O_O_bonds": 0}, "structure_from_the_learned_potentials": {"cell_angstrom": [10.5, 10.5, 29.0], "elements": "Si O Si O O Si Si O Si O O O O Si O Si O O O O Si O Si O O Si Si Si O O O O Si O O Si O O O Si O O O Si O Si O O O O O O O Si Si O O O O O O O Si Si Si O Si O O Si O O O Hf O O O Hf Hf O Hf O O O O O O O O O O Hf O O O Hf O O O Hf O O O O O Hf O O O Hf O Hf O Hf Hf O Hf O O O O O Hf Hf O Hf Hf O O O Hf O Hf Hf O O Hf O O O Hf O Hf Hf O Ga Ta O O O O Ta O Ta Ta O O O O O O Ga O O Ta Ta O O O O", "tags": "00001100011011111111101000011110101011010100110101001100111000000000110012211121221212212221111111212211222122122122121112221111221221122122211111111111111111111111111111", "positions_angstrom": [[4.75, 7.036, 8.458], [2.42, 5.132, 5.712], [0.911, 1.338, 5.977], [9.968, 1.146, 5.208], [7.988, 9.635, 11.221], [7.14, 5.482, 9.067], [4.015, 5.354, 6.09], [6.361, 6.863, 8.668], [9.177, 10.267, 5.641], [10.303, 7.962, 9.801], [1.899, 10.054, 12.98], [8.077, 5.046, 7.81], [8.688, 9.921, 13.948], [3.139, 0.263, 12.217], [6.122, 4.302, 9.549], [0.235, 7.534, 11.333], [1.976, 4.026, 10.431], [10.464, 5.957, 11.607], [4.929, 1.758, 9.679], [2.156, 8.794, 9.09], [1.222, 4.618, 9.167], [4.184, 5.686, 7.698], [2.968, 8.394, 10.435], [8.884, 2.545, 7.923], [4.571, 6.675, 5.302], [6.017, 2.934, 6.065], [1.333, 4.062, 6.306], [8.32, 0.548, 10.541], [1.858, 7.728, 11.45], [6.491, 2.801, 11.653], [3.607, 9.723, 11.045], [9.097, 10.41, 7.281], [7.856, 2.767, 12.449], [2.568, 8.235, 5.321], [2.619, 1.673, 11.595], [8.727, 3.839, 6.949], [9.806, 8.266, 12.41], [7.193, 0.905, 9.431], [7.56, 3.459, 5.86], [9.388, 4.998, 10.899], [10.188, 4.301, 6.312], [8.602, 1.493, 11.842], [1.618, 2.688, 5.471], [0.97, 7.788, 8.674], [1.392, 6.208, 8.84], [8.353, 8.983, 12.665], [4.386, 8.223, 7.398], [5.072, 8.698, 15.554], [6.209, 0.022, 7.316], [9.712, 0.677, 9.699], [0.701, 8.116, 7.139], [10.209, 9.089, 5.12], [10.154, 4.327, 9.615], [2.746, 3.288, 11.624], [6.171, 10.5, 5.686], [0.667, 1.459, 7.576], [8.115, 5.798, 10.323], [4.43, 0.458, 13.153], [4.102, 7.342, 9.916], [5.818, 1.536, 5.225], [7.659, 10.104, 5.111], [1.819, 3.884, 7.827], [4.148, 8.184, 5.775], [5.887, 1.155, 8.426], [1.2, 8.951, 5.835], [4.926, 4.071, 5.672], [9.696, 1.158, 8.167], [5.078, 9.391, 5.185], [8.817, 4.078, 12.15], [5.445, 3.134, 10.468], [1.77, 10.483, 5.846], [5.759, 2.565, 7.635], [2.495, 5.015, 15.622], [4.469, 2.563, 23.465], [0.469, 9.567, 21.877], [0.553, 1.236, 18.296], [10.278, 3.075, 14.184], [5.575, 9.616, 19.668], [7.135, 7.813, 22.362], [10.112, 7.082, 17.802], [4.471, 6.062, 23.464], [3.326, 0.814, 23.887], [9.705, 9.628, 17.914], [5.768, 7.811, 23.834], [0.965, 3.08, 16.779], [0.471, 6.065, 21.876], [5.719, 9.566, 21.878], [7.968, 8.319, 16.357], [0.516, 4.313, 23.831], [8.245, 2.563, 22.073], [8.247, 6.063, 22.071], [4.269, 5.118, 16.593], [3.066, 7.121, 16.779], [7.288, 6.222, 18.309], [3.062, 10.161, 15.737], [5.719, 6.184, 19.706], [8.502, 1.044, 16.387], [8.239, 4.031, 16.43], [8.575, 4.313, 23.884], [7.95, 4.242, 18.622], [5.716, 2.564, 21.878], [3.327, 7.814, 23.886], [6.804, 4.466, 20.197], [4.549, 7.95, 18.927], [0.466, 2.562, 21.874], [9.72, 2.562, 23.461], [3.324, 4.314, 23.889], [9.72, 4.987, 19.588], [5.766, 4.312, 23.834], [9.723, 9.562, 23.465], [7.331, 9.948, 18.813], [9.72, 6.062, 23.462], [0.519, 0.814, 23.834], [8.725, 0.966, 18.476], [1.884, 4.313, 22.361], [2.997, 9.564, 22.074], [1.123, 6.565, 16.455], [5.719, 6.063, 21.877], [3.124, 2.136, 18.032], [9.576, 7.972, 20.026], [5.35, 3.457, 16.145], [8.577, 0.815, 23.889], [4.471, 9.563, 23.463], [7.134, 0.813, 22.363], [1.358, 5.485, 18.259], [0.588, 9.913, 19.658], [8.275, 8.1, 18.473], [9.523, 0.42, 20.2], [2.994, 2.564, 22.076], [2.998, 6.062, 22.074], [3.509, 2.152, 19.969], [5.767, 0.815, 23.836], [1.883, 0.812, 22.359], [6.727, 7.505, 14.99], [2.235, 3.834, 13.06], [8.246, 9.564, 22.081], [1.886, 7.813, 22.36], [2.098, 0.781, 20.29], [8.577, 7.81, 23.888], [0.518, 7.814, 23.833], [7.133, 4.313, 22.36], [6.006, 0.881, 15.48], [9.338, 9.827, 15.795], [0.702, 3.516, 18.77], [6.839, 7.887, 20.197], [4.719, 10.35, 14.787], [6.841, 2.357, 16.088], [7.02, 2.381, 18.029], [4.982, 0.916, 20.174], [0.078, 5.281, 15.287], [7.625, 2.933, 14.091], [3.746, 8.883, 17.292], [4.887, 10.219, 17.839], [0.313, 6.583, 19.62], [1.9, 1.194, 16.883], [8.051, 5.988, 14.356], [2.1, 3.798, 20.167], [2.564, 2.084, 15.212], [5.544, 6.094, 15.584], [7.052, 8.144, 13.14], [0.607, 8.266, 15.396], [1.572, 9.631, 14.647], [2.142, 9.744, 17.946], [1.654, 7.857, 20.163], [8.944, 4.452, 14.738], [1.495, 3.559, 14.796], [0.562, 0.384, 15.618], [4.567, 5.103, 18.536], [4.252, 3.752, 11.333], [9.306, 2.823, 18.955]]}, "structure_after_r2SCAN": {"cell_angstrom": [10.5, 10.5, 29.0], "elements": "Si O Si O O Si Si O Si O O O O Si O Si O O O O Si O Si O O Si Si Si O O O O Si O O Si O O O Si O O O Si O Si O O O O O O O Si Si O O O O O O O Si Si Si O Si O O Si O O O Hf O O O Hf Hf O Hf O O O O O O O O O O Hf O O O Hf O O O Hf O O O O O Hf O O O Hf O Hf O Hf Hf O Hf O O O O O Hf Hf O Hf Hf O O O Hf O Hf Hf O O Hf O O O Hf O Hf Hf O Ga Ta O O O O Ta O Ta Ta O O O O O O Ga O O Ta Ta O O O O", "tags": "00001100011011111111101000011110101011010100110101001100111000000000110012211121221212212221111111212211222122122122121112221111221221122122211111111111111111111111111111", "positions_angstrom": [[4.75, 7.036, 8.458], [2.42, 5.132, 5.712], [0.911, 1.338, 5.977], [9.968, 1.146, 5.208], [8.054, 9.661, 11.207], [7.18, 5.513, 9.068], [4.015, 5.354, 6.09], [6.361, 6.863, 8.668], [9.177, 10.267, 5.641], [10.321, 7.981, 9.805], [2.129, 10.135, 12.926], [8.077, 5.046, 7.81], [8.807, 9.978, 13.923], [3.35, 0.326, 12.131], [6.232, 4.284, 9.523], [0.298, 7.578, 11.329], [1.975, 4.02, 10.416], [10.525, 5.999, 11.583], [4.987, 1.774, 9.708], [2.161, 8.806, 9.062], [1.24, 4.631, 9.156], [4.184, 5.686, 7.698], [3.004, 8.446, 10.396], [8.884, 2.545, 7.923], [4.571, 6.675, 5.302], [6.017, 2.934, 6.065], [1.333, 4.062, 6.306], [8.347, 0.573, 10.523], [1.913, 7.796, 11.436], [6.519, 2.889, 11.709], [3.694, 9.787, 10.917], [9.097, 10.41, 7.281], [7.927, 2.831, 12.439], [2.568, 8.235, 5.321], [2.811, 1.758, 11.588], [8.727, 3.839, 6.949], [9.892, 8.316, 12.408], [7.222, 0.908, 9.407], [7.56, 3.459, 5.86], [9.438, 5.055, 10.869], [10.188, 4.301, 6.312], [8.613, 1.538, 11.81], [1.618, 2.688, 5.471], [0.97, 7.788, 8.674], [1.418, 6.22, 8.835], [8.444, 9.037, 12.651], [4.386, 8.223, 7.398], [5.416, 8.805, 15.51], [6.209, 0.022, 7.316], [9.746, 0.7, 9.699], [0.701, 8.116, 7.139], [10.209, 9.089, 5.12], [10.167, 4.363, 9.584], [2.857, 3.372, 11.581], [6.171, 10.5, 5.686], [0.667, 1.459, 7.576], [8.158, 5.859, 10.315], [4.701, 0.454, 12.995], [4.108, 7.349, 9.909], [5.818, 1.536, 5.225], [7.659, 10.104, 5.111], [1.819, 3.884, 7.827], [4.148, 8.184, 5.775], [5.887, 1.155, 8.426], [1.2, 8.951, 5.835], [4.926, 4.071, 5.672], [9.696, 1.158, 8.167], [5.078, 9.391, 5.185], [8.907, 4.114, 12.108], [5.524, 3.163, 10.459], [1.77, 10.483, 5.846], [5.759, 2.565, 7.635], [2.815, 5.134, 15.516], [4.989, 2.698, 23.345], [0.989, 9.701, 21.757], [0.955, 1.333, 18.221], [10.54, 3.181, 14.104], [5.993, 9.74, 19.575], [7.655, 7.948, 22.243], [10.534, 7.197, 17.735], [4.992, 6.196, 23.344], [3.846, 0.948, 23.767], [10.087, 9.757, 17.799], [6.288, 7.946, 23.715], [1.307, 3.176, 16.717], [0.991, 6.2, 21.757], [6.24, 9.7, 21.759], [8.324, 8.416, 16.322], [1.036, 4.448, 23.712], [8.765, 2.698, 21.954], [8.768, 6.198, 21.952], [4.565, 5.213, 16.582], [3.404, 7.229, 16.731], [7.731, 6.342, 18.211], [3.416, 10.252, 15.627], [6.174, 6.304, 19.604], [8.815, 1.154, 16.294], [8.509, 4.131, 16.335], [9.096, 4.448, 23.765], [8.382, 4.364, 18.517], [6.237, 2.699, 21.758], [3.848, 7.949, 23.766], [7.269, 4.593, 20.097], [5.001, 8.048, 18.808], [0.986, 2.697, 21.754], [10.241, 2.697, 23.342], [3.845, 4.448, 23.77], [10.172, 5.101, 19.519], [6.287, 4.447, 23.714], [10.244, 9.697, 23.345], [7.743, 10.084, 18.742], [10.24, 6.197, 23.342], [1.039, 0.949, 23.714], [9.126, 1.095, 18.378], [2.404, 4.448, 22.241], [3.518, 9.699, 21.955], [1.468, 6.668, 16.352], [6.24, 6.197, 21.757], [3.52, 2.252, 17.898], [10.058, 8.114, 19.937], [5.638, 3.559, 16.112], [9.098, 0.95, 23.769], [4.991, 9.698, 23.344], [7.654, 0.948, 22.244], [1.777, 5.575, 18.155], [1.014, 10.059, 19.564], [8.709, 8.225, 18.409], [9.942, 0.553, 20.1], [3.515, 2.699, 21.956], [3.518, 6.197, 21.955], [3.972, 2.294, 19.827], [6.288, 0.95, 23.716], [2.404, 0.947, 22.24], [7.063, 7.569, 14.995], [2.43, 3.984, 13.006], [8.766, 9.698, 21.961], [2.406, 7.948, 22.241], [2.559, 0.923, 20.168], [9.097, 7.945, 23.769], [1.038, 7.949, 23.713], [7.654, 4.448, 22.241], [6.281, 0.997, 15.373], [9.642, 9.944, 15.709], [1.12, 3.634, 18.718], [7.297, 8.008, 20.09], [5.052, 10.424, 14.649], [7.121, 2.452, 16.049], [7.392, 2.502, 17.98], [5.413, 1.04, 20.089], [0.351, 5.352, 15.263], [7.827, 3.016, 14.077], [4.153, 8.982, 17.197], [5.261, 10.338, 17.773], [0.784, 6.702, 19.541], [2.276, 1.288, 16.794], [8.385, 6.115, 14.276], [2.575, 3.934, 20.058], [2.858, 2.186, 15.096], [5.885, 6.189, 15.644], [7.156, 8.187, 13.121], [0.919, 8.346, 15.306], [1.898, 9.714, 14.604], [2.536, 9.88, 17.824], [2.134, 7.971, 20.042], [9.223, 4.538, 14.648], [1.761, 3.668, 14.76], [0.891, 0.474, 15.557], [4.984, 5.177, 18.503], [4.322, 3.894, 11.207], [9.722, 2.95, 18.827]]}, "run_times": ["melt and quench of 2 cells with the learned potential PET-MAD, 64 runs (170 atoms): 2,412 to 5,219 s each on 4 vCPUs (AMD EPYC, Intel Xeon).", "r²SCAN relaxation, 128 runs (170 atoms): 120 to 754 s each on 16 vCPUs (AMD EPYC, Intel Xeon).", "HSE06 single point, 4 runs (170 atoms): 473 to 785 s each on 16 vCPUs (AMD EPYC, Intel Xeon)."]}